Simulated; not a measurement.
{"formula": "Ca3Ga3NbSi2O14", "space_group": "P321", "property": "orbital make-up of the electronic states", "method": {"name": "r²SCAN, with Löwdin's projections of the states", "program": "our DFT code", "known_error": "In our tests on 61 crystals, our DFT code and VASP agreed within 0.05 eV on a centre and 1 point on a share nine times in ten, but another choice of orbitals often changes a share by 10 to 60% of itself, and typically moves a centre by 0.1 eV, or by 0.3 for an early metal's d and 0.7 for a metal's p."}, "notes": ["Our DFT code projects the states on free atoms' orbitals, made orthogonal by Löwdin's method, and our own script averages over energy, so counts and shares are approximate.", "A shell's centre is the mean energy of the middle 80% of its filled states, over all its element's atoms, and its marks are the means around their 10% and 90% points. Its count includes its share of the bonds, so a formally empty shell has one too.", "What a shell has below the lowest energy that is counted, as in the 2s bands of N, O and F, is left out, so its count can be short.", "Energies are from the valence-band top, and states are counted down to −12 eV, or −17 for Ga 4s. A shell may have gaps between its marks, so its centre is a mean and needn't be a level. Weight in a distant band can pull a mark far out, and the centre too.", "The shares of the highest filled and the lowest empty state are means over any states that are degenerate with them. Those within 0.3 eV can differ, since a flatter band nearby can outweigh that state.", "The rest of the states lies in shells that aren't named, such as most elements' outer s, or in no orbital, as between the atoms. Most metals' empty p shells aren't projected on, so their neighbours' counts and shares take in part of that weight.", "The empty d shell of Ca is projected on for the shares, and not for the counts.", "The d shell of Ca is wide enough to take in part of the neighbours' states, so its weight in the filled states can be too high.", "The remaining notes are on the crystal's structure and ground state.", "In a wide-gap oxide of Ti, V, Nb, Ta, Mo or W, the gap in r²SCAN is typically 0 to 15% below the measured edge of absorption, by our tests."], "structure": {"cell": {"a": 8.097, "c": 4.98}, "sites": [["Ca", "3e", 0.4236, 0, 0], ["Ga", "3f", 0.7455, 0, 0.5], ["Nb", "1a", 0, 0, 0], ["Si", "2d", "1/3", "2/3", 0.4488], ["O", "2d", "1/3", "2/3", 0.7695], ["O", "6g", 0.0833, 0.225, 0.763], ["O", "6g", 0.1553, 0.6792, 0.3097]], "relaxed_in": "r²SCAN", "starting_structure": "a calculated one from the Materials Project"}, "values": {"filled_shells": {"Ga 4s": {"electrons_per_atom": 0.5, "centre_eV": -5.59, "lower_mark_eV": -6.9, "upper_mark_eV": -3.5}, "Ga 4p": {"electrons_per_atom": 0.8, "centre_eV": -3.4, "lower_mark_eV": -4.9, "upper_mark_eV": -1.7}, "Nb 4d": {"electrons_per_atom": 2.5, "centre_eV": -3.32, "lower_mark_eV": -4.9, "upper_mark_eV": -1.4}, "Si 3p": {"electrons_per_atom": 0.9, "centre_eV": -3.5, "lower_mark_eV": -5.1, "upper_mark_eV": -1.4}, "O 2p": {"electrons_per_atom": 5.1, "centre_eV": -1.95, "lower_mark_eV": -4.7, "upper_mark_eV": -0.3}}, "shares_within_0.3_eV_of_the_valence_band_top_percent": {"O 2p": 95, "Ca 3d": 2, "Si 3p": 1, "the rest": 2}, "shares_within_0.3_eV_of_the_conduction_band_bottom_percent": {"Nb 4d": 67, "O 2p": 15, "Ga 4s": 8, "Ga 4p": 4, "Ca 3d": 1, "the rest": 6}, "shares_of_the_highest_filled_state_percent": {"O 2p": 97, "Si 3p": 1, "the rest": 2}, "shares_of_the_lowest_empty_state_percent": {"Nb 4d": 61, "Ga 4s": 11, "O 2p": 10, "Ga 4p": 5, "Ca 3d": 2, "the rest": 10}}, "ground_state": {"method": "r²SCAN", "program": "our DFT code", "energy_above_hull_meV_per_atom": 10, "magnetic_order": "none"}, "run_times": {"this_property": ["Our DFT code, r²SCAN single point with density of states, 2 runs (23 atoms, 80 k-points, 704-point k-mesh for the density of states): 37 to 41 s each on 16 vCPUs (AMD EPYC).", "Of these, the runs added for the analysis of the shells (methods run: r²SCAN) used 11 vCPU-minutes.", "Of these, the runs added for the analysis of the band edges (methods run: r²SCAN) used 9.9 vCPU-minutes.", "A calculation may also rest on runs that weren't added for it."]}}